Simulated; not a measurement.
{"formula": "Mg6Ir5Zn", "space_group": "Cmmm", "property": "orbital make-up of the electronic states", "method": {"name": "r²SCAN, with Löwdin's projections of the states", "program": "our DFT code", "known_error": "In our tests on 61 crystals, our DFT code and VASP agreed within 0.05 eV on a centre and 1 point on a share nine times in ten, but another choice of orbitals often changes a share by 10 to 60% of itself, and typically moves a centre by 0.1 eV, or by 0.3 for an early metal's d and 0.7 for a metal's p."}, "notes": ["Our DFT code projects the states on free atoms' orbitals, made orthogonal by Löwdin's method, and our own script averages over energy, so counts and shares are approximate.", "A shell's centre is the mean energy of the middle 80% of its filled states, over all its element's atoms, and its marks are the means around their 10% and 90% points. Its count includes its share of the bonds, so a formally empty shell has one too.", "In our tests against measurement (in arXiv:1505.05245 and arXiv:2007.11150), r²SCAN put the d states of Zn and Cd 1.6 to 3.2 eV too high.", "Energies are from the Fermi level, and states are counted down to −12 eV, or −17 for Zn 3d. A shell may have gaps between its marks, so its centre is a mean and needn't be a level. Weight in a distant band can pull a mark far out, and the centre too.", "Densities of states are of both spins, and are converged to about 5%, except beside narrow peaks and in dips. Those at the Fermi level are averaged over about 0.1 eV, so beside a steep edge they take in its tail.", "These states are calculated without spin–orbit coupling, which would split Ir 5d."], "caution": "Some of these results are doubtful; see the notes after them.", "values": {"filled_shells": {"Ir 5d": {"electrons_per_atom": 8.6, "centre_eV": -1.99, "lower_mark_eV": -3.7, "upper_mark_eV": -0.6}, "Zn 3d": {"electrons_per_atom": 10.0, "centre_eV": -7.43, "lower_mark_eV": -7.5, "upper_mark_eV": -7.4}}, "states_at_the_fermi_level_per_eV_per_atom": 0.39, "mean_states_per_eV_per_atom_in_ranges_from_the_fermi_level": {"−1.5 to 0 eV": 1.14, "−0.3 to 0 eV": 0.48, "0 to 0.3 eV": 0.3, "0 to 1.5 eV": 0.25}, "shares_at_the_fermi_level_percent": {"Ir 5d": 58, "the rest": 42}, "states_at_the_fermi_level_per_eV_per_atom_of_its_element": {"Ir 5d": 0.55, "Zn 3d": 0.007}}, "structure": {"cell": {"a": 4.365, "b": 13.116, "c": 6.272}, "sites": [["Mg", "4k", 0, 0, 0.2414], ["Mg", "8n", 0, 0.3289, 0.245], ["Ir", "2b", 0.5, 0, 0], ["Ir", "4i", 0, 0.1636, 0], ["Ir", "4j", 0, 0.1616, 0.5], ["Zn", "2c", 0.5, 0, 0.5]], "relaxed_in": "r²SCAN", "starting_structure": "a calculated one from the Alexandria database"}, "ground_state": {"method": "r²SCAN", "program": "our DFT code", "energy_above_hull_meV_per_atom": 76, "magnetic_order": "none"}, "notes_on_the_results": {"notes": ["Within 1.5 eV of the Fermi level the density of states, per eV and atom and averaged over about 0.1 eV, is highest (1.61) at −1.20 eV. It stays above half of that from −2.08 to −0.38 eV, which reaches beyond those 1.5 eV. Within 1.5 eV of the Fermi level it is lowest (0.21) at +0.90 eV.", "The rest of the states lies in shells that aren't named, such as most elements' outer s, or in no orbital, as between the atoms. At the Fermi level it is so large that the named shells are a poor description. Most metals' empty p shells aren't projected on, so their neighbours' counts and shares take in part of that weight."]}, "run_times": {"this_property": ["Our DFT code, r²SCAN single point with density of states (12 atoms, 486 k-points, 2,816-point k-mesh for the density of states): 71 s on 16 vCPUs (Intel Xeon)."]}}